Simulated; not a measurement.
{"formula": "Y6Co2Al", "space_group": "Immm", "property": "relaxed structure and formation energy", "method": {"name": "r²SCAN", "program": "dft", "known_error": "On magnetic metals in our tests, it missed measured formation enthalpies by 0.08 eV per atom and volumes by 2% on average. Its competing phases and elements may have used any of our builds. Put on one zero, their energies agreed within 0.13 meV per atom in nine of ten, but about one magnetic run in fifty ended in another state."}, "notes": ["DFT took every step of the relaxation. No distortion of lower symmetry was looked for, except any that an order of spins or orbitals brings, so the crystal may be unstable against one.", "The hull is built from a list of measured and predicted phases of these elements, in the same method. Most of those were relaxed by a learned potential and then loosely by DFT, which in a few left the potential's cell as it was.", "In our tests the cohesive energies of 22 transition metals missed by 0.4 eV per atom on average, and a compound carries its elements' errors in proportion.", "The states at the Fermi level are averaged over about 0.1 eV.", "A label such as Y1 counts that element's sites, in the structure's order.", "The formation energy is relative to hcp Y (ferromagnetic in r²SCAN, unlike the real metal; the moments lower that metal by about 40 meV per Y atom), ferromagnetic fcc Co (lower in r²SCAN than its usual form) and fcc Al.", "Our list of phases has no other structure of this formula, so none was compared.", "r²SCAN puts the magnetic metals Cr, Fe and Co too low in energy beside many of their compounds, so one that has been made can seem unstable, most of all where that element is among its competing phases. In our tests, the formation energies of CoSb, Co₂P, Zr₂Co, HfCo₂, FeGe, FeSi and Cr₃Si lay about 0.1 to 0.2 eV per atom above measured ones, but those of Pt's alloys with Cr or Fe (CrPt₃, FePt, FePt₃ and Fe₃Pt) lay about as far below.", "r²SCAN can give a metal moments that are too large, or that the real one lacks, and can choose the wrong order."], "caution": "Some of these results are doubtful; see the notes after them.", "structure": {"cell": {"a": 9.478, "b": 9.608, "c": 9.955}, "sites": [["Y", "8l", 0, 0.293, 0.2289], ["Y", "8m", 0.202, 0, 0.1823], ["Y", "8n", 0.2861, 0.3156, 0], ["Co", "4g", 0, 0.1173, 0], ["Co", "4i", 0, 0, 0.3916], ["Al", "2b", 0, 0.5, 0.5], ["Al", "2d", 0.5, 0, 0.5]], "relaxed_in": "r²SCAN", "before_relaxation": {"source": "a calculated one from the Open Quantum Materials Database", "space_group": "Immm", "cell": {"a": 9.384, "b": 9.532, "c": 9.97}, "sites": [["Y", "8l", 0, 0.2975, 0.2336], ["Y", "8m", 0.1962, 0, 0.1826], ["Y", "8n", 0.2832, 0.315, 0], ["Co", "4g", 0, 0.1294, 0], ["Co", "4i", 0, 0, 0.3883], ["Al", "2b", 0, 0.5, 0.5], ["Al", "2d", 0.5, 0, 0.5]]}}, "values": {"formation_energy_eV_per_atom": -0.169, "energy_above_hull_meV_per_atom": 6, "cohesive_energy_eV_per_atom": 4.37, "band_gap_eV": 0.0, "states_at_fermi_level_per_eV_per_atom": 0.7, "unenhanced_sommerfeld_coefficient_mJ_per_K2_per_mol_of_atoms": 1.64, "density_g_per_cm3": 4.97, "volume_Å3_per_atom": 25.18, "magnetic_order": "ferrimagnetic", "kind_of_order_is_decided_in_this_method": false, "net_moment_μB_per_formula_unit": 0.33, "dimensions_of_bonding": 3, "is_polar": false, "nearest_neighbours_Å": {"Co–Co": 2.16, "Y–Co": 2.83, "Y–Al": 3.02}, "neighbours": {"Y1": "2 Co at 2.84 and 3.25 Å, 2 Al at 3.02 and 3.35 Å and 8 Y at 3.44 to 3.57 Å", "Y2": "3 Co (1 at 2.83 and 2 at 2.87 Å), 1 Al at 3.36 Å and 9 Y at 3.44 to 3.63 Å", "Y3": "3 Co (2 at 2.90 and 1 at 3.31 Å), 2 Al at 3.24 and 3.65 Å and 9 Y at 3.53 to 3.63 Å", "Co1": "1 Co at 2.25 Å and 8 Y (2 at 2.84, 4 at 2.87 and 2 at 3.31 Å)", "Co2": "1 Co at 2.16 Å and 8 Y (2 at 2.83, 4 at 2.90 and 2 at 3.25 Å)", "Al1": "12 Y (4 at 3.35, 4 at 3.36 and 4 at 3.65 Å) [icosahedron]", "Al2": "8 Y (4 at 3.02 and 4 at 3.24 Å)"}, "shortest_distances_of_other_pairs_Å": {"Co–Al": 3.68}, "lowest_mixture_of_other_formulas": [{"formula": "Y12Co5Al", "space_group": "Immm", "share_of_atoms": 0.714, "formation_energy_eV_per_atom": -0.127, "structure_is_from": "Alexandria"}, {"formula": "Y8CoAl3", "space_group": "P6_3mc", "share_of_atoms": 0.286, "formation_energy_eV_per_atom": -0.295, "structure_is_by_analogy": true}], "energy_above_that_mixture_meV_per_atom": 6}, "notes_on_the_results": {"notes": ["The magnetic order is undecided, since the lowest states are too close to rank with confidence."]}, "run_times": {"relaxation_and_ground_state": ["The learned potential PET-OMat, first guess at the structure, which DFT may not use (18 atoms): 9 s on 4 vCPUs (Intel Xeon).", "r²SCAN single point, 4 runs (18 atoms): from 23 s (96 k-points, light settings) to 43 s (3×3×3 k-mesh, spin-polarised) on 4 vCPUs (AMD EPYC), summing to 2.1 min.", "r²SCAN single point, 39 runs (spin-polarised): from 11 s (18 atoms, 96 k-points, light settings) to 3.0 min (36 atoms, 64 k-points, light settings) on 16 vCPUs, summing to 32 min.", "r²SCAN relaxation, 6 runs (spin-polarised): from 25 s (18 atoms, 32 k-points, 6 steps) to 1.7 min (36 atoms, 48 k-points, 6 steps) on 16 vCPUs (AMD EPYC), summing to 5.8 min.", "r²SCAN single point, 6 runs (spin-polarised, light settings): from 1.7 min to 9.2 min (both of those: 18 atoms, 96 k-points) on 16 vCPUs (AMD EPYC), summing to 28 min.", "r²SCAN single point with band energies (18 atoms, 6×6×6 k-mesh, bands at 107 k-points, spin-polarised): 61 s on 16 vCPUs (AMD EPYC).", "Together these used 18 vCPU-hours."]}}